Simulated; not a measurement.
{"formula": "Hf2CrIn", "space_group": "P4/mmm", "property": "relaxed structure and formation energy", "method": {"name": "r²SCAN", "program": "dft", "known_error": "On magnetic metals in our tests, it missed measured formation enthalpies by 0.08 eV per atom and volumes by 2% on average. Its competing phases and elements may have used any of our builds. Put on one zero, their energies agreed within 0.13 meV per atom in nine of ten, but about one magnetic run in fifty ended in another state."}, "notes": ["A learned potential took the relaxation's first steps, and DFT finished it. No distortion of lower symmetry was looked for, except any that an order of spins or orbitals brings, so the crystal may be unstable against one.", "The values with spin–orbit coupling rest on a further run, with no atom moved and the spins started along c. All the others leave it out.", "The hull is built from a list of measured and predicted phases of these elements, in the same method. Most of those were relaxed by a learned potential and then loosely by DFT, which in a few left the potential's cell as it was.", "In our tests the cohesive energies of 22 transition metals missed by 0.4 eV per atom on average, and a compound carries its elements' errors in proportion.", "The states at the Fermi level are averaged over about 0.1 eV.", "Our list of phases has no other structure of this formula, so none was compared.", "r²SCAN puts the magnetic metals Cr, Fe and Co too low in energy beside many of their compounds, so one that has been made can seem unstable, most of all where that element is among its competing phases. In our tests, the formation energies of CoSb, Co₂P, Zr₂Co, HfCo₂, FeGe, FeSi and Cr₃Si lay about 0.1 to 0.2 eV per atom above measured ones, but those of Pt's alloys with Cr or Fe (CrPt₃, FePt, FePt₃ and Fe₃Pt) lay about as far below.", "r²SCAN can give a metal moments that are too large, or that the real one lacks, and can choose the wrong order."], "values": {"formation_energy_eV_per_atom": -0.061, "energy_above_hull_meV_per_atom": 104, "cohesive_energy_eV_per_atom": 4.71, "band_gap_eV": 0.0, "states_at_fermi_level_per_eV_per_atom": 0.5, "unenhanced_sommerfeld_coefficient_mJ_per_K2_per_mol_of_atoms": 1.19, "density_g_per_cm3": 11.43, "volume_Å3_per_atom": 19.03, "magnetic_order": "antiferromagnetic", "kind_of_order_is_decided_in_this_method": true, "net_moment_μB_per_formula_unit": 0.0, "formation_energy_with_spin_orbit_eV_per_atom": -0.066, "band_gap_with_spin_orbit_eV": 0.0, "states_at_fermi_level_with_spin_orbit_per_eV_per_atom": 0.52, "dimensions_of_bonding": 3, "is_polar": false, "nearest_neighbours_Å": {"Hf–Cr": 2.78, "Hf–In": 3.06}, "neighbours": {"Hf": "4 Cr at 2.78 Å, 5 Hf (1 at 2.97 and 4 at 3.33 Å) and 4 In at 3.06 Å", "Cr": "8 Hf at 2.78 Å, 4 Cr at 3.33 Å and 2 In at 3.44 Å", "In": "8 Hf at 3.06 Å, 4 In at 3.33 Å and 2 Cr at 3.44 Å"}, "lowest_mixture_of_other_formulas": [{"formula": "Hf2In", "space_group": "I4/mmm", "share_of_atoms": 0.75, "formation_energy_eV_per_atom": -0.22, "structure_is_by_analogy": true}, {"formula": "Cr", "share_of_atoms": 0.25}], "energy_above_that_mixture_meV_per_atom": 104}, "structure": {"cell": {"a": 3.327, "c": 6.877}, "sites": [["Hf", "2g", 0, 0, 0.2163], ["Cr", "1c", 0.5, 0.5, 0], ["In", "1d", 0.5, 0.5, 0.5]], "relaxed_in": "r²SCAN", "before_relaxation": {"source": "a calculated one from the Alexandria database", "space_group": "P4/mmm", "cell": {"a": 3.292, "c": 7.107}, "sites": [["Hf", "2g", 0, 0, 0.2118], ["Cr", "1c", 0.5, 0.5, 0], ["In", "1d", 0.5, 0.5, 0.5]]}}, "notes_on_the_results": {"notes": ["The formation energy is relative to hcp Hf, antiferromagnetic bcc Cr and tetragonal In."]}, "run_times": {"relaxation_and_ground_state": ["The learned potential PET-OMat, first guess at the structure, which DFT may not use (4 atoms): 7 s on 4 vCPUs (Intel Xeon).", "r²SCAN single point, 14 runs: from 6 s (4 atoms, 432 k-points, light settings) to 38 s (8 atoms, 216 k-points, spin-polarised, light settings) on 4 vCPUs (Intel Xeon), summing to 4.5 min.", "r²SCAN single point, 2 runs (spin-polarised): 17 s (8 atoms, 1,350 k-points) and 22 s (16 atoms, 108 k-points, light settings) on 16 vCPUs (Intel Xeon).", "r²SCAN relaxation, 2 runs (4 atoms, spin-polarised): 28 s (486 k-points, 6 steps) and 47 s (432 k-points, 8 steps) on 4 vCPUs (Intel Xeon).", "r²SCAN relaxation, 4 runs (spin-polarised): from 16 s (8 atoms, 256 k-points, 10 steps) to 25 s (4 atoms, 2,700 k-points, 5 steps) on 16 vCPUs, summing to 91 s.", "r²SCAN single point, 3 runs (spin-polarised, light settings): from 16 s (4 atoms, 392 k-points) to 41 s (8 atoms, 243 k-points) on 4 vCPUs (Intel Xeon), summing to 85 s.", "r²SCAN single point with band energies (8 atoms, 576 k-points, bands at 162 k-points, spin-polarised): 11 s on 16 vCPUs (Intel Xeon).", "r²SCAN single point with density of states (8 atoms, 144 k-points, 1,152-point k-mesh for the density of states, spin-polarised): 17 s on 16 vCPUs (Intel Xeon).", "r²SCAN+SOC single point with density of states (8 atoms, 144 k-points, 1,152-point k-mesh for the density of states): 25 s on 16 vCPUs (AMD EPYC).", "Together these used 78 vCPU-minutes."]}}